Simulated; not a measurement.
{"formula": "Gd2Sc2BI5", "space_group": "C2/m", "property": "Bader charges", "method": {"name": "r²SCAN+rVV10, with Bader's analysis of the density", "program": "our DFT code", "known_error": "In our tests on over 100 crystals, our DFT code's and VASP's mean charges of an element differed by 0.01 e in the median, and by about 0.3 e at most, in perchlorates, where our DFT code's match a calculation with all the electrons."}, "notes": ["Sites are numbered by element in the order of the structure's list, and are given only where an element's atoms differ by 0.05 e or more.", "A range is over the atoms of one site, which the magnetic order or its distortion makes unlike.", "A Bader charge is not an oxidation state: in a salt it's usually smaller, and in an alloy it also counts how the atoms share the space.", "Our own script averages the atoms' charges, and gives any maximum of the density on a bond between two like atoms of a non-metal or metalloid to those atoms.", "The values leave out spin–orbit coupling.", "The remaining notes are on the crystal's structure and ground state.", "r²SCAN+rVV10 can choose the wrong magnetic order, or give one to a crystal that really has none."], "caution": "The crystal's structure or ground state is in some doubt; see the notes after the results.", "values": {"mean_charges_e": {"Gd": 1.51, "Sc": 1.53, "B": -2.44, "I": -0.73}, "charges_of_unlike_sites_e": {"B": {"from": -2.46, "to": -2.41}}, "mean_basin_volumes_Å3": {"Gd": 19.0, "Sc": 12.9, "B": 24.4, "I": 44.3}}, "structure": {"cell": {"a": 18.728, "b": 3.982, "c": 8.542, "beta": 103.11}, "sites": [["Gd", "4i", 0.5005, 0, 0.2006], ["Sc", "4i", 0.1282, 0, 0.064], ["B", "2a", 0, 0, 0], ["I", "2c", 0, 0, 0.5], ["I", "4i", 0.3298, 0, 0.1596], ["I", "4i", 0.3297, 0, 0.6739]], "relaxed_in": "r²SCAN+rVV10", "starting_structure": "a calculated one from the Open Quantum Materials Database"}, "ground_state": {"method": "r²SCAN+rVV10", "program": "our DFT code", "energy_above_hull_meV_per_atom": 37, "magnetic_order": "antiferromagnetic"}, "notes_on_the_results": {"notes": ["The remaining notes are on the crystal's structure and ground state.", "In its magnetic order, a distortion shifts atoms by up to 0.03 Å, which is averaged out in the structure that is given.", "The ground state's band edges weren't searched for again with spin–orbit coupling, so its gap with that may be too wide.", "In r²SCAN+rVV10, a gap as narrow as this crystal's is often half the real one, or less."]}, "run_times": {"this_property": ["Our DFT code, r²SCAN+rVV10 single point with Bader charges (40 atoms, 120 k-points, spin-polarised): 11 min on 32 vCPUs (AMD EPYC)."]}}